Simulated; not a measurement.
{"formula": "Mn2TaSe6", "space_group": "C2/m", "property": "Bader charges", "method": {"name": "r²SCAN+rVV10, with Bader's analysis of the density", "program": "our DFT code", "known_error": "In our tests on over 100 crystals, our DFT code's and VASP's mean charges of an element differed by 0.01 e in the median, and by about 0.3 e at most, in perchlorates, where our DFT code's match a calculation with all the electrons."}, "notes": ["Sites are numbered by element in the order of the structure's list, and are given only where an element's atoms differ by 0.05 e or more.", "A Bader charge is not an oxidation state: in a salt it's usually smaller, and in an alloy it also counts how the atoms share the space.", "Our own script averages the atoms' charges, and gives any maximum of the density on a bond between two like atoms of a non-metal or metalloid to those atoms.", "Electrons between the atoms, as in an electride, count as an atom's unless the density has a maximum there.", "The values leave out spin–orbit coupling.", "The remaining notes are on the crystal's structure and ground state.", "Without a U, r²SCAN+rVV10 can turn an insulating sulfide or selenide with moments into a metal, as r²SCAN did GaV₄S₈ in our tests, though most such metals had no gap in HSE06 either.", "r²SCAN+rVV10 can give a metal moments that are too large, or that the real one lacks, and can choose the wrong order."], "values": {"mean_charges_e": {"Mn": 1.16, "Ta": 1.87, "Se": -0.7}, "charges_of_unlike_sites_e": {"Se1": -0.58, "Se2": -0.73, "Se3": -0.78}, "mean_basin_volumes_Å3": {"Mn": 10.4, "Ta": 13.3, "Se": 27.3}}, "structure": {"cell": {"a": 13.442, "b": 3.565, "c": 8.612, "beta": 106.74}, "sites": [["Mn", "4i", 0.3325, 0, 0.6665], ["Ta", "2a", 0, 0, 0], ["Se", "4i", 0.1444, 0, 0.5233], ["Se", "4i", 0.1955, 0, 0.1408], ["Se", "4i", 0.4726, 0, 0.2018]], "relaxed_in": "r²SCAN+rVV10", "starting_structure": "a calculated one from the Alexandria database"}, "ground_state": {"method": "r²SCAN+rVV10", "program": "our DFT code", "energy_above_hull_meV_per_atom": 26, "magnetic_order": "ferromagnetic"}, "run_times": {"this_property": ["Our DFT code, r²SCAN+rVV10 single point with Bader charges (9 atoms, 640 k-points, spin-polarised): 69 s on 16 vCPUs (AMD EPYC)."]}}